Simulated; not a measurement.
{"series": "Capture at the levels of Sr_Hf–Ta_Hf in Hf₀.₅Zr₀.₅O₂ in hafnia's polar orthorhombic form, with Hf and Zr in alternate (001) planes", "what_changes": "the charge", "about": "These values are gathered from the members' own records, and the series may have further members that aren't given here. A pair of members is compared in the methods that have both. The methods disagree on it if two put it in opposite orders, each by more than any stated margin, and it's otherwise too close to tell if one is within that margin. Signs are counted likewise. A percentage is null where the mean size is within the margin. Agreement between methods doesn't show that they're right.", "quantities": [{"quantity": "the level above the valence band, in eV", "methods_and_checks": ["DFT, in supercells of 120 to 224 sites, with the screened hybrid HSE06, r²SCAN with 1/ε∞ of exact exchange (DD-r²SCAN), the middle-range hybrid HISS and plain r²SCAN. Each has its own band edges and its own curves, along the line between the two charges' minima. A small v is a vacancy. HSE06's levels passed their lab check, missing 55 measured ones, mostly in Si, Ge and GaN, by 0.13 eV on average (10% of the gap), while HISS's and r²SCAN's failed it. HSE06's differences within a host missed by 0.14 eV, nearly their own mean size, its only three in oxides were about 0.4 eV too shallow, and no gate oxide or silicon nitride was checked."], "members": [{"member": "(+2/+1)", "note": "Its own record has further notes. It's outside the gap in r²SCAN.", "HSE06": 0.57, "DD-r²SCAN": 0.92, "HISS": 0.98, "r²SCAN": -0.07}, {"member": "(+1/0)", "note": "0 is never the stable charge. Its own record has further notes.", "HSE06": 1.28, "DD-r²SCAN": 1.45, "HISS": 1.84, "r²SCAN": 0.25}, {"member": "(0/-1)", "note": "0 is never the stable charge.", "HSE06": 0.92, "DD-r²SCAN": 1.29, "HISS": 1.38}, {"member": "(-1/-2)", "HSE06": 5.03, "DD-r²SCAN": 5.37, "HISS": 5.57, "r²SCAN": 4.28}, {"member": "(-2/-3)", "note": "Its own record has further notes.", "HSE06": 5.29, "DD-r²SCAN": 5.75, "HISS": 6.15, "r²SCAN": 4.42}]}, {"quantity": "the mean of the two charges' relaxation energies, in eV", "methods_and_checks": ["DFT, in supercells of 120 to 224 sites, with the screened hybrid HSE06, r²SCAN with 1/ε∞ of exact exchange (DD-r²SCAN), the middle-range hybrid HISS and plain r²SCAN. Each has its own band edges and its own curves, along the line between the two charges' minima. A small v is a vacancy. These missed their lab check: 20 in HSE06, mostly in GaN, were too large by 0.17 eV on average (53% of their mean), as an offset and not a factor, though changes within a host were good to 28%."], "members": [{"member": "(+2/+1)", "note": "Its own record has further notes. HSE06's, DD-r²SCAN's and r²SCAN's rest on an extended curve.", "HSE06": 1.42, "DD-r²SCAN": 1.48, "HISS": 1.59}, {"member": "(+1/0)", "note": "0 is never the stable charge. Its own record has further notes. HSE06's, DD-r²SCAN's, HISS's and r²SCAN's rest on an extended curve. In r²SCAN the relaxation energy of Sr_Hf–Ta_Hf(+1) is from a calculated point that the curves leave out, where the carrier has partly spread.", "HSE06": 3.45, "DD-r²SCAN": 3.52, "HISS": 4.05}, {"member": "(0/-1)", "note": "0 is never the stable charge. HSE06's, DD-r²SCAN's and r²SCAN's rest on an extended curve.", "HSE06": 1.45, "DD-r²SCAN": 1.52, "HISS": 1.61, "r²SCAN": 1.17}, {"member": "(-1/-2)", "note": "r²SCAN's rests on an extended curve.", "HSE06": 0.89, "DD-r²SCAN": 0.95, "HISS": 1.02, "r²SCAN": 0.75}, {"member": "(-2/-3)", "note": "Its own record has further notes. In r²SCAN the relaxation energy of Sr_Hf–Ta_Hf(-3) is from a calculated point that the curves leave out, where the carrier has partly spread.", "HSE06": 1.21, "DD-r²SCAN": 1.31, "HISS": 1.4, "r²SCAN": 0.95}]}, {"quantity": "the classical barrier to capturing an electron, in eV, where the level is in the gap and the curves give one under 2.5", "methods_and_checks": ["DFT, in supercells of 120 to 224 sites, with the screened hybrid HSE06, r²SCAN with 1/ε∞ of exact exchange (DD-r²SCAN), the middle-range hybrid HISS and plain r²SCAN. Each has its own band edges and its own curves, along the line between the two charges' minima. A small v is a vacancy. These missed their lab check: half of 16 in HSE06 were 0.12 to 2.3 eV where the measured activation energy is under 0.09, so a high one doesn't show that the real capture is slow."], "members": [{"member": "(+2/+1)", "note": "Its own record has further notes."}, {"member": "(+1/0)", "note": "0 is never the stable charge. Its own record has further notes. HSE06's, DD-r²SCAN's and HISS's rest on an extended curve.", "HSE06": 0.0, "DD-r²SCAN": 0.01, "HISS": 0.0}, {"member": "(0/-1)", "note": "0 is never the stable charge."}, {"member": "(-1/-2)", "note": "DD-r²SCAN's and r²SCAN's rest on an extended curve.", "HSE06": 0.02, "DD-r²SCAN": 0.0, "HISS": 0.0}, {"member": "(-2/-3)", "note": "Its own record has further notes."}]}, {"quantity": "the classical barrier to capturing a hole, in eV, where the level is in the gap and the curves give one under 2.5", "methods_and_checks": ["DFT, in supercells of 120 to 224 sites, with the screened hybrid HSE06, r²SCAN with 1/ε∞ of exact exchange (DD-r²SCAN), the middle-range hybrid HISS and plain r²SCAN. Each has its own band edges and its own curves, along the line between the two charges' minima. A small v is a vacancy. These missed their lab check: half of 16 in HSE06 were 0.12 to 2.3 eV where the measured activation energy is under 0.09, so a high one doesn't show that the real capture is slow."], "members": [{"member": "(+2/+1)", "note": "Its own record has further notes. DD-r²SCAN's rests on an extended curve.", "DD-r²SCAN": 0.03, "HISS": 0.04}, {"member": "(+1/0)", "note": "0 is never the stable charge. Its own record has further notes."}, {"member": "(0/-1)", "note": "0 is never the stable charge. HSE06's, DD-r²SCAN's and r²SCAN's rest on an extended curve.", "HSE06": 0.03, "DD-r²SCAN": 0.0, "HISS": 0.0}, {"member": "(-1/-2)", "note": "HSE06's is over 2.5."}, {"member": "(-2/-3)", "note": "Its own record has further notes. HSE06's is over 2.5."}]}]}